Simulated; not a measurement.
{"fragment": "CH2OH", "formula": "CH3O", "covered_by": "PhMe*, 2 in the cell, or 1.1 a nm²", "abbreviations": {"PhMe": "toluene, C7H8"}, "face": "Mo(110)", "about": "Part of a network of reactions for the thermal atomic layer deposition of Mo on itself. The slab was cut from the crystal at rev-vdW-DF2's lattice (a = 3.149 Å), and is 6.7 Å thick, with its lowest 50% of atoms held. In rev-vdW-DF2's tests of this slab with Cl, CO and an adatom, a finer k-mesh than the energies' moved an energy of adsorption by up to 0.03 eV (1.5%), a wider cell (where the site was the same) by 0.02 eV (0.8%), and more held layers by 0.02 eV (0.9%), where the percentages are of those energies' mean size. ", "method": "Plane-wave PAW DFT in our DFT code. rev-vdW-DF2 made the structures and vibrations, from starts that learned potentials proposed, and r²SCAN+rVV10, optB88-vdW and RPBE are single points on those structures. optB88-vdW is close kin to rev-vdW-DF2, so their agreement shows little. RPBE has no dispersion, so it binds large fragments too weakly, to the slab and to each other. A star marks what is adsorbed. Energies are electronic, with no zero-point energy unless they say so. PET-MAD ran with D3 dispersion. The slab is Mo100, with its lowest 50 atoms held, in a cell of 1.75 nm² by 25 Å, with a dipole correction. Its k-mesh is 2×2 shifted for structures and 3×3 for energies, which are extrapolated from a Gaussian smearing of 0.2 eV. Each energy had a search for lower electronic states. rev-vdW-DF2's also tested for a magnet, and the other methods have spin only where it found one. In a bond or a structure the slab's atoms are marked (s) and the layer's (l), and z is from the slab's highest atom under the layer alone. Atoms count as bonded within 1.22 times the sum of their covalent radii plus 0.1 Å, and hollows of different stacking aren't told apart. Wavenumbers are with the slab held still, so by the reduced mass the stretch of a bond to one of its atoms is too low, by up to about half where that atom is much the lighter. The layer is held still too, so the stretch of a heavy atom's bond to one of its light atoms can be several times too low. The layer's copies are spectators, and whatever the equation names is added to them. Every structure has that same count, which stay whole on the slab but are arranged anew, and its energy is taken against the layer alone, as its own search arranged it, which needn't be the lowest way. What is added can squeeze the spectators into the rest of a small cell, which can cost more than on a wide face at this coverage. Only a metal atom that is added, bare or in a complex, may bond to spectators, and not if one of its ligands is their like. Any other bond to one counts as another species, and so as another step. Whether such a layer would form, or last at a process's temperature, isn't tested here.", "the_layer_alone_in_rev-vdW-DF2": {"copies_by_their_bonds": {"C to 1 Mo (×3); C to 2 Mo (×2); C to 3 Mo": 2}}, "known_errors": ["Against 9 binding energies of H, O and small molecules on Ru, Rh and Ir, derived from measurements, the mean absolute error was 0.33 eV (29% of the mean size) in rev-vdW-DF2, 0.49 (43%) in r²SCAN+rVV10, 0.33 (29%) in optB88-vdW and 0.29 (25%) in RPBE. In rev-vdW-DF2, all of them were too strong. RPBE's error is mostly that of NH₃ and two alkanes, which it binds too weakly or not at all. In rev-vdW-DF2, 7 differences between them of over 0.2 eV (0.61 on average) were 25% off, and 100% had the right sign. So rev-vdW-DF2 missed our pass mark (0.2 eV and 25%, with differences under 50% off and 85% right in sign). Trends between faces are barely tested. No measured case had a halogen, a precursor or a large ligand, or was on Mo or a compound.", "That check is of clean faces. Among spectators only two values were checked, water's binding among O on Ru and CO's barrier to burning among O on Rh (with 0.44 of a layer, against the measured 0.5), and the mean absolute error was 0.18 eV (20% of the mean size) in rev-vdW-DF2, 0.33 (37%) in r²SCAN+rVV10, 0.18 (21%) in optB88-vdW and 0.27 (30%) in RPBE. These are too few for a pass.", "A lower arrangement may exist. A fragment that is no step's reactant has seldom had such a start.", "Of 161 random states and tops on covered faces, a search twice as long from another seed found one lower by over 0.1 eV for 29 (18%), by 1.12 eV at most, and only a higher one for 25. It found one for 1 of the 2 that had none.", "In 14 random cases with no spin in the narrower cells, VASP's r²SCAN+rVV10 gave the saddles' heights over their two ends within 0.008 eV of this program's on average (1.0% of their mean size), and 0.04 eV at worst."], "search": "The learned potential PET-MAD relaxed 73 starts, and then 32 changes to the lowest. Some were set aside, as a spectator broke up (5 starts); it bonded to a spectator (3 starts). Another learned potential relaxed the lowest again. DFT relaxed 4 of the proposed structures.", "reaction": "CH4(g) + H2O(g) → CH2OH* + 1.5 H2(g)", "its_energy_eV": {"covered": {"rev-vdW-DF2": 0.72, "r²SCAN+rVV10": 0.71, "optB88-vdW": 0.76, "RPBE": 1.65, "range": "0.94 eV, 98% of their mean size (0.05 eV without RPBE)", "signs": "agree"}, "clean": {"rev-vdW-DF2": 0.48, "r²SCAN+rVV10": 0.46, "optB88-vdW": 0.48, "RPBE": 1.33}}, "rise_from_the_clean_face_eV": {"rev-vdW-DF2": 0.24, "r²SCAN+rVV10": 0.25, "optB88-vdW": 0.28, "RPBE": 0.32, "range": "0.08 eV, 29% of their mean size (0.04 eV without RPBE)", "signs": "agree"}, "in_rev-vdW-DF2": {"bonded": "C to 3 Mo; O to 1 Mo", "bonded_on_the_clean_face": "C to 2 Mo; O to 1 Mo", "bonds_to_the_slab_Å": {"C1–Mo(s)": [2.33, 2.38, 2.46], "O4–Mo(s)": [2.33]}, "own_bonds_Å": {"C1–H2": 1.12, "C1–H3": 1.13, "C1–O4": 1.48, "O4–H5": 0.99}, "bader_charge_e": -0.55, "bader_charges_e": {"C1": -0.09, "H2": 0.02, "H3": 0.01, "O4": -1.03, "H5": 0.54}, "work_function_eV": {"the_layer_alone": 3.99, "with_it": 3.87}, "wavenumbers_cm-1": "117 171 216 290 343 456 503 783 1038 1163 1237 1269 2624 2739 3406", "to_the_nearest_spectators_Å": ["O4–H(l) 2.24", "H5–H(l) 3.14"], "structure_Å": "C1 0.00 0.00 1.62; H2 -0.12 -1.02 2.07; H3 0.99 0.37 2.02; O4 -1.07 0.81 2.23; H5 -0.74 1.74 2.27; Mo(s) -0.39 -1.70 -0.10; Mo(s) -1.33 0.87 -0.08; Mo(s) 1.42 0.82 -0.10; H(l) -3.29 0.87 2.58; H(l) 0.75 4.50 2.43"}, "notes": ["Some of the clean face's values are from a cell of another width."], "run_times": ["a search for a fragment's layers with the learned potential PET-MAD (175 atoms): 1,630 s on 16 vCPUs (AMD EPYC).", "anneals by molecular dynamics, and relaxations with a learned potential, and not DFT (130 atoms): 56 s on one shared H100.", "relaxations with a learned potential, and not DFT, 2 runs (130 to 135 atoms): 1 to 2 s each on one shared H100.", "rev-vdW-DF2 relaxation of a slab in our DFT code, 8 runs (130 to 135 atoms): 280 to 786 s each on 16 vCPUs (AMD EPYC, Intel Xeon).", "rev-vdW-DF2 single point on a slab in our DFT code, with a search for lower electronic states, 3 runs (130 to 135 atoms): 67 to 724 s each on 16 vCPUs (AMD EPYC).", "a search for a fragment's poses with the learned potential PET-MAD (105 atoms): 351 s on 16 vCPUs (AMD EPYC).", "a search for a fragment's poses among spectators with the learned potential PET-MAD (135 atoms): 575 s on 16 vCPUs (Intel Xeon).", "r²SCAN+rVV10 single point on a slab in our DFT code, with a search for lower electronic states, 2 runs (130 to 135 atoms): 367 to 712 s each on 16 vCPUs (AMD EPYC, Intel Xeon).", "optB88-vdW single point on a slab in our DFT code, with a search for lower electronic states, 2 runs (130 to 135 atoms): 108 to 174 s each on 16 vCPUs (AMD EPYC, Intel Xeon).", "RPBE single point on a slab in our DFT code, with a search for lower electronic states, 2 runs (130 to 135 atoms): 92 to 120 s each on 16 vCPUs (AMD EPYC, Intel Xeon).", "rev-vdW-DF2 force constants of an adsorbate by finite differences in our DFT code (135 atoms): 1,976 s on 16 vCPUs (Intel Xeon)."]}